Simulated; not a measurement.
{"formula": "Ge7Si25", "space_group": "P1", "property": "point defect", "of": {"defect": "B on Ge's site", "site": ["Ge", "1a", 0.8729, 0.3722, 0.751]}, "method": {"name": "HSE06 supercell at one k-point, with the atoms held where r²SCAN left them after a search in PBEsol, and corrected for its size", "program": "VASP 6.6.1, with our DFT code for the band gap and the permittivities, and pydefect 0.10.1 for the correction", "known_error": "Only two deep acceptors' levels were checked, which were 0.06 and 0.13 eV deeper than measured."}, "notes": ["Only the nearest neighbours are listed, so longer bonds may be left out.", "A shallow level's depth isn't the hybrid's own, since the model takes its mass and permittivity from the study in r²SCAN."], "caution": "Some of these results are doubtful; see the notes after them.", "values": {"host_band_gap_eV": 1.06, "stable_charges": [0, -1], "transition_levels": [{"charges": "0/-1", "above_valence_band_eV": 0.03, "below_conduction_band_eV": 1.03, "kind": "shallow acceptor"}]}, "structure": {"cell": {"a": 6.721, "b": 6.722, "c": 15.523, "alpha": 90, "beta": 90, "gamma": 70.53}, "sites": [["Ge", "1a", 0, 0, 0], ["Ge", "1a", 0.0003, 0.5004, 0.1248], ["Ge", "1a", 0.3725, 0.873, 0.7513], ["Ge", "1a", 0.3789, 0.8723, 0.2521], ["Ge", "1a", 0.8712, 0.3775, 0.2544], ["Ge", "1a", 0.8729, 0.3722, 0.751], ["Ge", "1a", 0.9951, 0.9949, 0.2534], ["Si", "1a", -0.0001, 0.4999, 0.3804], ["Si", "1a", -0.0005, 0.4994, 0.625], ["Si", "1a", -0.0003, 0.4998, 0.8767], ["Si", "1a", 0.3733, 0.3736, 0.3782], ["Si", "1a", 0.373, 0.3732, 0.6259], ["Si", "1a", 0.3732, 0.3735, 0.8771], ["Si", "1a", 0.3729, 0.8734, 0.5022], ["Si", "1a", 0.3786, 0.8727, 0.0012], ["Si", "1a", 0.3792, 0.3729, 0.1258], ["Si", "1a", 0.4953, 0.4953, 0.2525], ["Si", "1a", 0.4949, 0.4948, 0.7514], ["Si", "1a", 0.5003, 0.0002, 0.1249], ["Si", "1a", 0.4998, -0.0002, 0.3795], ["Si", "1a", 0.4995, -0.0004, 0.625], ["Si", "1a", 0.4999, -0.0003, 0.8775], ["Si", "1a", 0.5, 0.4998, 0.0009], ["Si", "1a", 0.4995, 0.4995, 0.5021], ["Si", "1a", 0.8705, 0.8768, 0.1257], ["Si", "1a", 0.8716, 0.3773, 0.9991], ["Si", "1a", 0.8722, 0.8719, 0.3808], ["Si", "1a", 0.8722, 0.8718, 0.8747], ["Si", "1a", 0.8733, 0.3726, 0.5026], ["Si", "1a", 0.8728, 0.8726, 0.6259], ["Si", "1a", 0.9948, 0.9947, 0.7506], ["Si", "1a", 0.9995, 0.9994, 0.503]], "relaxed_in": "r²SCAN", "starting_structure": "a calculated one from the Open Quantum Materials Database"}, "ground_state": {"method": "r²SCAN", "program": "our DFT code", "energy_above_hull_meV_per_atom": 6, "magnetic_order": "none"}, "notes_on_the_results": {"notes": ["Charges from +1 to −1 were calculated, in a supercell of 96 atoms whose images lie 11.0 Å apart. There, at one mean-value k-point, away from Γ, VASP relaxed eight defect structures with PBEsol, and then, with r²SCAN, the best at each charge that the defect held. A relaxation stops, often at its first step in the second functional, once it is predicted to gain under 4 meV more in the first or 8 meV in the second, and that gain is counted. One that runs out of steps may have up to 50 meV left. The size correction (after Kumagai and Oba) uses a static permittivity of 12.3. Of three sites it is on the one that is lowest at a charge of −1, by 0.05 and 0.08 eV in PBEsol. Its other charges were started only there, and on another site its levels may differ. Of the seven sites that Ge has, only three were calculated.", "VASP then ran HSE06 on two of the defect's structures and on the perfect cell, with the atoms held. Those are the states that were stable in r²SCAN or might become so, and the hybrid hasn't tested any other charge. The valence-band top is the perfect cell's highest level, moved by r²SCAN's step from its k-point to the true top, and the gap of 1.1 eV is HSE06's by our DFT code.", "As the Fermi level rises through the gap, the defect's charge goes from 0 to −1. (0/−1) is shallow: no deeper state of its hole was found, and a hydrogen-like model with a calculated band mass of 0.32 free-electron masses binds it by roughly 0.029 eV. No positive state was found to be stable in the gap.", "Counting from the valence-band top, the study from r²SCAN's energies, in the same gap, has (0/−1) shallow, about 0.029 eV from the valence-band top by a hydrogen-like model.", "At a charge of −1, it has 4 Si at 2.08 Å, where Ge had 4 Si at 2.40 Å.", "In HSE06 some of the charge is in a band at a charge of 0, so that state is left out.", "These further numbers aren't settled. A state at a charge of 0 isn't counted, since some of the charge is in a band. If it is counted, then by HSE06's own states, at 0 and −1, (0/−1) lies 0.10 eV above the valence-band top. The energy of so spread a hole depends on the cell. At its one k-point, the perfect crystal's highest filled level lies 0.14 eV below the valence-band top, and the hole gains up to 0.07 eV by exchange with itself.", "The remaining notes are on the crystal's structure and ground state.", "At its size, the gap in r²SCAN is typically 20 to 40% too narrow, by our tests, and can be under half the real one."]}, "run_times": {"this_property": ["Our DFT code, r²SCAN single point (32 atoms, 18 k-points): 12 s on 16 vCPUs (AMD EPYC).", "Our DFT code, HSE06 single point with band energies (32 atoms, 18 k-points, bands at 4 k-points): 5.1 min on 32 vCPUs (AMD EPYC).", "Our DFT code, r²SCAN single point with band energies (32 atoms, 40 k-points, bands at 4 k-points): 24 s on 16 vCPUs (AMD EPYC).", "Our DFT code, r²SCAN DFPT Γ-point phonons, permittivity and Born charges with their ground state (32 atoms, 32 k-points, 147-point k-mesh for the density and further k-points of its own for the field's response): 22 min on 16 vCPUs (AMD EPYC).", "pydefect, finite-size charge corrections, 8 runs: 3 s each on 4 vCPUs (AMD EPYC), summing to 24 s.", "Its runs, timed or not, include those on the perfect crystal, and the semilocal search for the defect's structures."]}}